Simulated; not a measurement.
{"formula": "AgPtCl2F4", "space_group": "C2/m", "property": "band gap", "method": {"name": "HSE06, without phonons or spin–orbit coupling", "program": "dft", "known_error": "We have no test on such magnets, and in our tests on 44 magnetic insulators of 3d metals HSE06 missed the measured gap by 0.7 eV on average."}, "notes": ["The least direct gap is taken within one spin.", "HSE06's band edges were sought on its k-mesh, at points where the ground state's bands lie at or near their edges, and where its own levels pointed to a narrower gap. So a place that symmetry doesn't fix is usually taken from those bands, and is only rough.", "HSE06 with spin–orbit coupling isn't set up here for magnets.", "Spin–orbit coupling, which is left out, may change this gap.", "Coordinates of k are in the reciprocal axes of the conventional cell.", "The remaining notes are on the crystal's structure and ground state.", "Without a U, r²SCAN can turn an insulating oxide or halide with moments into a metal.", "r²SCAN can give a metal moments that are too large, or that the real one lacks, and can choose the wrong order."], "caution": "The crystal's structure or ground state is in some doubt; see the notes after the results.", "values": {"band_gap_eV": 0.37, "gap_type": "indirect", "valence_top_at": "zone-boundary point k = (1, 0, 0)", "conduction_bottom_at": "near k = (0, 0.4, 0.5)", "least_direct_gap_eV": 0.67, "least_direct_gap_at": "near k = (0.72, 0, 0.07)", "band_gap_with_spin_orbit_eV": null, "sizes_of_the_largest_moments_within_atomic_spheres_μB": {"Ag": 0.48, "Cl": 0.14}}, "structure": {"cell": {"a": 9.228, "b": 6.521, "c": 4.967, "beta": 119.1}, "sites": [["Ag", "2a", 0, 0, 0], ["Pt", "2d", 0, 0.5, 0.5], ["Cl", "4i", 0.2533, 0, 0.5067], ["F", "8j", 0.0813, 0.2853, 0.8117]], "relaxed_in": "r²SCAN", "starting_structure": "a calculated one, made by putting other elements into a structure from the Materials Project or the Crystallography Open Database and relaxing it with the learned potential PET-OMat"}, "ground_state": {"method": "r²SCAN", "program": "dft", "energy_above_hull_meV_per_atom": 21, "band_gap_eV": 0.0, "band_gap_with_spin_orbit_eV": 0.0, "magnetic_order": "ferromagnetic", "kind_of_order_is_decided_in_this_method": false}, "notes_on_the_results": {"notes": ["Both edges belong to the minority spin.", "The remaining notes are on the crystal's structure and ground state.", "The crystal's relaxation began in space group P-1 with 8 atoms in the primitive cell, and ended within 0.03 Å of the higher symmetry of space group C2/m.", "The magnetic order is undecided, since the lowest states are too close to rank with confidence."]}, "run_times": {"this_property": ["HSE06 single point with band energies, 5 runs (8 atoms, 150 k-points, spin-polarised): from 35 s to 74 s (both of those: bands at 15 k-points) on 16 vCPUs, summing to 4.5 min.", "PBEsol+U single point, 2 runs (8 atoms, 3×3×3 k-mesh, spin-polarised): 6 to 9 s each on 4 vCPUs.", "PBEsol+U search for the lowest filling of the orbitals (8 atoms, 3×3×3 k-mesh, spin-polarised, light settings): 12 s on 4 vCPUs (Intel Xeon Platinum 8259CL).", "Together these used 74 vCPU-minutes."]}}